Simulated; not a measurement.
{"formula": "SrMg6Au4", "space_group": "P-6m2", "property": "plasma frequency and Fermi velocity", "method": {"name": "r²SCAN", "program": "The DFT code and BoltzTraP2 26.3.1", "known_error": "In our tests on 28 metals, its plasma frequencies missed the measured ones by 13% in the median and were mostly too high, most of all in the magnets Fe and FeSn, at 1.7 and 2.6 times the measured."}, "notes": ["BoltzTraP2 interpolated the bands from 209 irreducible k-points. The sums over the Fermi surface are at 300 K, without spin–orbit coupling. The plasma frequency is Drude's, unscreened. All electrons are taken to have one mean free path λ, which isn't calculated. Correlations that make electrons heavier are left out."], "values": {"plasma_frequency_eV": 4.63, "rms_fermi_velocity_1e5_m_per_s": 6.01, "resistivity_times_mean_free_path_1e-16_ohm_m2": 15.8, "lowest_plasma_frequency_eV": 3.65, "highest_plasma_frequency_eV": 6.13, "resistivity_times_mean_free_path_along_best_axis_1e-16_ohm_m2": 10.2, "resistivity_times_mean_free_path_along_worst_axis_1e-16_ohm_m2": 21.9}, "structure": {"cell": {"a": 7.89, "c": 4.3}, "sites": [["Sr", "1a", 0, 0, 0], ["Mg", "3j", 0.5343, 0.4657, 0], ["Mg", "3k", 0.2021, 0.7979, 0.5], ["Au", "1c", "1/3", "2/3", 0], ["Au", "3k", 0.8013, 0.1987, 0.5]], "relaxed_in": "r²SCAN", "starting_structure": "a calculated one from the Alexandria database"}, "ground_state": {"method": "r²SCAN", "program": "dft", "energy_above_hull_meV_per_atom": 5, "magnetic_order": "none"}, "notes_on_the_results": {"notes": ["The plasma frequency is 3.65 eV in the ab plane and 6.13 along c, with a root mean square of 4.63. On their own k-mesh, these sums have 0.48 states per eV and atom at the Fermi level.", "The resistivity times λ is 21.9 × 10⁻¹⁶ Ω m² in the ab plane and 10.2 along c, with a harmonic mean of 15.8."]}, "run_times": {"this_property": ["r²SCAN single point with band energies (11 atoms, 225 k-points, bands at 42 k-points): 28 s on 4 vCPUs (AMD EPYC).", "r²SCAN single point with band energies, 4 runs (11 atoms, 225 k-points): from 12 s (bands at 209 k-points) to 27 s (bands at 320 k-points) on 16 vCPUs (AMD EPYC), summing to 74 s.", "BoltzTraP2, band interpolation and Boltzmann transport, 3 runs (11 atoms, 7 bands): from 9 s (209 irreducible k-points) to 13 s (96 irreducible k-points) on 4 vCPUs (Intel Xeon), summing to 32 s.", "Together these used 24 vCPU-minutes."]}}